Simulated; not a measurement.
{"formula": "Ge2MoO6", "space_group": "C2/c", "property": "refractive index and optical absorption", "method": {"name": "r²SCAN+U by independent particles, moved to HSE06's gap, without excitons, local fields, phonons or spin–orbit coupling", "program": "dft", "known_error": "We have no test on magnets, and in our tests on 54 other crystals with direct gaps over 1.2 eV, it missed the refractive index measured below the gap by 3% on average."}, "notes": ["Those differ slightly, which adds to the error of any difference between the runs, and can by itself fail a check.", "In a magnet one shift for all transitions is crude, and those within an ion's own shell, which colour many such crystals, are missing.", "The onsets share the error of HSE06's gap. In our one test on a magnet of a 4d or 5d metal HSE06's gap was about 2 eV wider than the measured one, and in 44 magnetic insulators of 3d metals it missed by 0.7 eV on average.", "Coordinates of k are in the reciprocal axes of the conventional cell.", "The remaining notes are on the crystal's structure and ground state.", "The gap in r²SCAN+U may be too narrow, but a U on Mo or W can also open a gap in a crystal that is really a metal.", "r²SCAN+U can choose the wrong magnetic order, or give one to a crystal that really has none."], "caution": "Some of these results are doubtful; see the notes after them.", "values": {"refractive_index_at_long_wavelengths": 1.95, "electronic_permittivity": 3.79, "refractive_index_at_589_nm": 2.07, "refractive_index_at_589_nm_by_polarisation": {"at 39° from c": 1.92, "at 19° from a": 2.13, "along b": 2.16}, "birefringence_at_long_wavelengths": 0.132, "birefringence_at_589_nm": 0.244, "abbe_number": null, "onset_of_direct_absorption_at_1_per_μm_eV": 2.06, "onset_above_band_gap_eV": 0.28, "onset_of_direct_absorption_at_10_per_μm_eV": 4.14, "direct_absorption_at_589_nm_per_μm": 1.5, "efficiency_of_an_ideal_solar_cell_0.5_μm_thick_by_direct_absorption_percent": 16.9}, "structure": {"cell": {"a": 9.91, "b": 9.035, "c": 5.649, "beta": 109.71}, "sites": [["Ge", "8f", 0.1961, 0.0879, 0.2373], ["Mo", "4e", 0, 0.4077, 0.25], ["O", "8f", 0.1138, 0.4272, 0.6428], ["O", "8f", 0.1308, 0.0087, 0.4571], ["O", "8f", 0.1357, 0.2683, 0.1957]], "relaxed_in": "r²SCAN+U (U = 2.7 eV on Mo)", "starting_structure": "a calculated one from the Alexandria database"}, "ground_state": {"method": "r²SCAN+U", "program": "dft", "energy_above_hull_meV_per_atom": 109, "magnetic_order": "ferromagnetic"}, "notes_on_the_results": {"notes": ["Every transition is moved up by 0.35 eV, which makes the least direct gap 1.79 eV, as in HSE06. That is also its band gap, to within 0.02 eV.", "The transition across r²SCAN+U's least direct gap, at a point near k = (0, 0.67, 0), is weak: its Kane energy 2|p|²/m is 0.03 eV, as a mean over polarisations. No transition at that point up to 3.0 eV higher has a mean Kane energy of 1 eV.", "Some polarisation reaches 1 per μm at 1.80 eV, but from 2.82 to 3.74 eV none does, and only at 4.01 eV do they all. The first polarisation lies along c and the last at 32° from c, 31° apart. In between, the strongest absorption falls back to 0.00 per μm, at 2.97 eV.", "Up to 9 eV, the mean ε₂, smoothed, has peaks of 0.52 at 2.5 eV, 1.9 at 4.4 eV and 3.4 at 7.5 eV.", "Light of 589 nm lies above the direct gap, so the index there is the real part of a complex one, which we haven't tested and which can change fast with the wavelength. The mean index doesn't rise from 656 nm to 486, where it is 2.03 and 1.97, so it has no Abbe number.", "Sunlight (AM1.5G) offers 20.2 mA/cm² above the band gap of 1.78 eV, of which a film 500 nm thick on a mirror, with no reflection at its front, absorbs 12.5. With only the radiative loss of a perfect absorber with that gap, a film's efficiency would be 16.9%.", "A weaker band lies below the main absorption, and the onset at 1 per μm may be either's.", "HSE06 can hold up moments and open a false gap in a compound of a 4d or 5d metal that is really a metal, as many ruthenates and molybdates are.", "The remaining notes are on the crystal's structure and ground state.", "A U works against bonds between atoms of Mo or W, and favours moments in their place: in our tests with r²SCAN, it removed the pairs of MoO₂'s measured structure, and took the real La₂Mo₂O₇ from 9 to 67 meV per atom above the hull. Here such atoms have moments and lie near enough to bond, so those moments, the structure and any gap may be false, and the crystal may seem more stable than it is."]}, "run_times": {"this_property": ["HSE06 single point with band energies (18 atoms, 36 k-points, bands at 5 k-points, spin-polarised): 51 s on 16 vCPUs (AMD EPYC).", "PBEsol+U single point, 2 runs (18 atoms, 12 k-points, spin-polarised): 7 to 14 s each on 4 vCPUs (Intel Xeon).", "PBEsol+U search for the lowest filling of the orbitals (18 atoms, 12 k-points, spin-polarised, light settings): 51 s on 4 vCPUs (Intel Xeon).", "HSE06 single point with band energies (18 atoms, 36 k-points, bands at 5 k-points, spin-polarised): 2.8 min on 16 vCPUs (AMD EPYC).", "r²SCAN+U single point with independent-particle optics, 2 runs (18 atoms, 192 k-points, spin-polarised): 41 s (1 k-point for the optics, 34 empty bands) and 13 min (63 empty bands) on 16 vCPUs (AMD EPYC).", "Together these used 4.6 vCPU-hours."]}}